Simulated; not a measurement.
{"formula": "TaVCr", "space_group": "Imma", "property": "Bader charges", "method": {"name": "r²SCAN, with Bader's analysis of the density", "program": "our DFT code", "known_error": "In our tests on over 100 crystals, our DFT code's and VASP's mean charges of an element differed by 0.01 e in the median, and by about 0.3 e at most, in perchlorates, where our DFT code's match a calculation with all the electrons."}, "notes": ["A Bader charge is not an oxidation state: in a salt it's usually smaller, and in an alloy it also counts how the atoms share the space.", "Our own script averages the atoms' charges, and gives any maximum of the density on a bond between two like atoms of a non-metal or metalloid to those atoms.", "Electrons between the atoms, as in an electride, count as an atom's unless the density has a maximum there.", "The values leave out spin–orbit coupling."], "values": {"mean_charges_e": {"Ta": 0.47, "V": 0.2, "Cr": -0.68}, "mean_basin_volumes_Å3": {"Ta": 16.6, "V": 11.9, "Cr": 14.3}}, "structure": {"cell": {"a": 4.906, "b": 5.009, "c": 6.976}, "sites": [["Ta", "4e", 0, 0.25, 0.6238], ["V", "4a", 0, 0, 0], ["Cr", "4c", 0.25, 0.25, 0.25]], "relaxed_in": "r²SCAN", "starting_structure": "a calculated one from the Open Quantum Materials Database"}, "ground_state": {"method": "r²SCAN", "program": "our DFT code", "energy_above_hull_meV_per_atom": 0, "magnetic_order": "none"}, "run_times": {"this_property": ["Our DFT code, r²SCAN single point with Bader charges (6 atoms, 10×10×10 k-mesh): 30 s on 4 vCPUs (AMD EPYC)."]}}